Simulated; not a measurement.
{"formula": "TiPd6Au2", "space_group": "Fmmm", "property": "Bader charges", "method": {"name": "r²SCAN, with Bader's analysis of the density", "program": "our DFT code", "known_error": "In our tests on over 100 crystals, our DFT code's and VASP's mean charges of an element differed by 0.01 e in the median, and by about 0.3 e at most, in perchlorates, where our DFT code's match a calculation with all the electrons."}, "notes": ["Sites are numbered by element in the order of the structure's list, and are given only where an element's atoms differ by 0.05 e or more.", "A Bader charge is not an oxidation state: in a salt it's usually smaller, and in an alloy it also counts how the atoms share the space.", "Our own script averages the atoms' charges, and gives any maximum of the density on a bond between two like atoms of a non-metal or metalloid to those atoms.", "Electrons between the atoms, as in an electride, count as an atom's unless the density has a maximum there.", "The values leave out spin–orbit coupling."], "caution": "The crystal's structure or ground state is in some doubt; see the notes after the results.", "values": {"mean_charges_e": {"Ti": 1.65, "Pd": -0.16, "Au": -0.35}, "charges_of_unlike_sites_e": {"Pd1": -0.22, "Pd2": -0.13}, "mean_basin_volumes_Å3": {"Ti": 9.4, "Pd": 15.7, "Au": 17.5}}, "structure": {"cell": {"a": 4.034, "b": 11.489, "c": 11.972}, "sites": [["Ti", "4a", 0, 0, 0], ["Pd", "8h", 0, 0.3376, 0], ["Pd", "16m", 0, 0.1661, 0.1615], ["Au", "8i", 0, 0, 0.3345]], "relaxed_in": "r²SCAN", "starting_structure": "a calculated one from the Alexandria database"}, "ground_state": {"method": "r²SCAN", "program": "our DFT code", "energy_above_hull_meV_per_atom": 11, "magnetic_order": "none"}, "notes_on_the_results": {"notes": ["The remaining notes are on the crystal's structure and ground state.", "Another structure of this formula, one built by analogy with a form of ZrPd₆Au₂, in space group P4_2/mnm, lies 11 meV per atom below the crystal."]}, "run_times": {"this_property": ["Our DFT code, r²SCAN single point with Bader charges (9 atoms, 648 k-points): 48 s on 4 vCPUs (Intel Xeon)."]}}